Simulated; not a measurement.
{"formula": "BaMg4Zn4", "space_group": "P4_2/nmc", "property": "plasma frequency and Fermi velocity", "method": {"name": "r²SCAN", "program": "The DFT code and BoltzTraP2 26.3.1", "known_error": "In our tests on 28 metals, its plasma frequencies missed the measured ones by 13% in the median and were mostly too high, most of all in the magnets Fe and FeSn, at 1.7 and 2.6 times the measured."}, "notes": ["BoltzTraP2 interpolated the bands from 356 irreducible k-points. The sums over the Fermi surface are at 300 K, without spin–orbit coupling. The plasma frequency is Drude's, unscreened. All electrons are taken to have one mean free path λ, which isn't calculated. Correlations that make electrons heavier are left out."], "structure": {"origin_choice": 2, "cell": {"a": 6.661, "c": 9.291}, "sites": [["Ba", "2a", 0.75, 0.25, 0.75], ["Mg", "8g", 0.25, -0.0007, 0.6305], ["Zn", "8g", 0.25, 0.0679, 0.9239]], "relaxed_in": "r²SCAN", "starting_structure": "a calculated one from the Alexandria database"}, "values": {"plasma_frequency_eV": 3.82, "rms_fermi_velocity_1e5_m_per_s": 5.12, "resistivity_times_mean_free_path_1e-16_ohm_m2": 19.1, "lowest_plasma_frequency_eV": 3.34, "highest_plasma_frequency_eV": 4.04, "resistivity_times_mean_free_path_along_best_axis_1e-16_ohm_m2": 17.3, "resistivity_times_mean_free_path_along_worst_axis_1e-16_ohm_m2": 24.0}, "ground_state": {"method": "r²SCAN", "program": "dft", "energy_above_hull_meV_per_atom": 53, "magnetic_order": "none"}, "notes_on_the_results": {"notes": ["The plasma frequency is 4.04 eV in the ab plane and 3.34 along c, with a root mean square of 3.82. On their own k-mesh, these sums have 0.49 states per eV and atom at the Fermi level.", "The resistivity times λ is 17.3 × 10⁻¹⁶ Ω m² in the ab plane and 24.0 along c, with a harmonic mean of 19.1."]}, "run_times": {"this_property": ["r²SCAN single point with band energies, 7 runs (18 atoms, 108 k-points): from 11 s (bands at 144 k-points) to 43 s (bands at 356 k-points) on 16 vCPUs, summing to 3.1 min.", "BoltzTraP2, band interpolation and Boltzmann transport, 4 runs (18 atoms, 10 bands): from 3 s (30 irreducible k-points) to 6 s (356 irreducible k-points) on 4 vCPUs (AMD EPYC), summing to 18 s.", "Together these used 51 vCPU-minutes."]}}